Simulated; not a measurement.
{"formula": "LaScGa", "space_group": "Cmcm", "property": "relaxed structure and formation energy", "method": {"name": "r²SCAN", "program": "dft", "known_error": "On alloys and other crystals with few anions or none in our tests, it missed measured formation enthalpies by 0.05 eV per atom and volumes by 1.5% on average. Its competing phases and elements may have used any of our builds. Put on one zero, their energies agreed within 0.13 meV per atom in nine of ten, but about one magnetic run in fifty ended in another state."}, "notes": ["A learned potential took the relaxation's first steps, and DFT finished it. No distortion of lower symmetry was looked for, except any that an order of spins or orbitals brings, so the crystal may be unstable against one.", "The hull is built from a list of measured and predicted phases of these elements, in the same method. Most of those were relaxed by a learned potential and then loosely by DFT, which in a few left the potential's cell as it was.", "In our tests the cohesive energies of 22 transition metals missed by 0.4 eV per atom on average, and a compound carries its elements' errors in proportion.", "The states at the Fermi level are averaged over about 0.1 eV.", "The formation energy is relative to double hcp La, hcp Sc (ferromagnetic in r²SCAN, unlike the real metal; the moments lower that metal by about 40 meV per Sc atom) and α-Ga.", "r²SCAN can give a metal moments that are too large, or that the real one lacks, and can choose the wrong order."], "caution": "Some of these results are doubtful; see the notes after them.", "values": {"formation_energy_eV_per_atom": -0.48, "energy_above_hull_meV_per_atom": 64, "cohesive_energy_eV_per_atom": 4.08, "band_gap_eV": 0.0, "states_at_fermi_level_per_eV_per_atom": 0.57, "unenhanced_sommerfeld_coefficient_mJ_per_K2_per_mol_of_atoms": 1.35, "density_g_per_cm3": 5.16, "volume_Å3_per_atom": 27.21, "magnetic_order": "ferromagnetic", "kind_of_order_is_decided_in_this_method": false, "net_moment_μB_per_formula_unit": 1.21, "dimensions_of_bonding": 3, "is_polar": false, "nearest_neighbours_Å": {"Sc–Ga": 2.86, "La–Ga": 3.18}, "neighbours": {"La": "5 Ga (2 at 3.18, 1 at 3.54 and 2 at 3.57 Å), 6 Sc (4 at 3.65 and 2 at 3.81 Å) and 4 La at 4.00 Å", "Sc": "4 Ga at 2.86 Å, 2 Sc at 3.27 Å and 6 La (4 at 3.65 and 2 at 3.81 Å)", "Ga": "4 Sc at 2.86 Å and 5 La (2 at 3.18, 1 at 3.54 and 2 at 3.57 Å)"}, "shortest_distances_of_other_pairs_Å": {"Ga–Ga": 3.88}, "lowest_mixture_of_other_formulas": [{"formula": "Sc3Ga2", "space_group": "I4/mcm", "share_of_atoms": 0.556, "formation_energy_eV_per_atom": -0.643, "structure_is_from": "the Materials Project"}, {"formula": "La3Ga", "space_group": "P2_1/c", "share_of_atoms": 0.444, "formation_energy_eV_per_atom": -0.38, "structure_is_from": "our own calculations"}], "energy_above_that_mixture_meV_per_atom": 46}, "structure": {"cell": {"a": 4.214, "b": 11.859, "c": 6.534}, "sites": [["La", "4c", 0, 0.2898, 0.25], ["Sc", "4a", 0, 0, 0], ["Ga", "4c", 0, 0.5884, 0.25]], "relaxed_in": "r²SCAN", "before_relaxation": {"source": "a calculated one from the Alexandria database", "space_group": "Cmcm", "cell": {"a": 4.222, "b": 11.802, "c": 6.467}, "sites": [["La", "4c", 0, 0.2936, 0.25], ["Sc", "4a", 0, 0, 0], ["Ga", "4c", 0, 0.5925, 0.25]]}}, "notes_on_the_results": {"notes": ["The crystal lies 64 meV per atom above another structure of this formula, one from Alexandria in space group P4/nmm. That structure has a formation energy of −0.544 eV per atom and 26.8 Å³ per atom, and is listed with 6 atoms in its primitive cell. On its own mesh of k-points, that structure's gap is zero in r²SCAN.", "The magnetic order is undecided, since the lowest states are too close to rank with confidence."]}, "run_times": {"relaxation_and_ground_state": ["The learned potential PET-MAD, first guess at the structure, which DFT may not use (6 atoms): 6 s on 4 vCPUs (AMD EPYC).", "r²SCAN single point, 8 runs (6 atoms): from 10 s (300 k-points, light settings) to 51 s (300 k-points, spin-polarised, light settings) on 4 vCPUs (Intel Xeon), summing to 3.6 min.", "r²SCAN single point, 11 runs (spin-polarised): from 10 s (12 atoms, 150 k-points, light settings) to 68 s (24 atoms, 168 k-points) on 16 vCPUs (Intel Xeon), summing to 5.4 min.", "r²SCAN relaxation, 2 runs (spin-polarised): 13 s (6 atoms, 240 k-points, 5 steps) and 48 s (24 atoms, 72 k-points, 4 steps) on 16 vCPUs (Intel Xeon).", "r²SCAN single point with band energies (6 atoms, 672 k-points, bands at 244 k-points, spin-polarised): 19 s on 16 vCPUs (Intel Xeon).", "Together these used 2.0 vCPU-hours."]}}